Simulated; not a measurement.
{"formula": "Bi2Mo2O7(TeO3)2", "space_group": "P-1", "property": "refractive index and optical absorption", "method": {"name": "r²SCAN by independent particles, moved to HSE06's gap, without excitons, local fields, phonons or spin–orbit coupling", "program": "dft", "known_error": "In our tests on 54 crystals with direct gaps over 1.2 eV, it missed the refractive index measured below the gap by 3% on average, while Abbe numbers were about a quarter too high, and absorption near the edge was often only half the measured."}, "notes": ["If p, d or f levels of Bi and Te form a band edge, spin–orbit coupling mixes them, which can brighten a weak or forbidden transition, though not one that parity forbids.", "The onsets share the error of HSE06's gap. In our tests on 25 oxides of early transition metals to which it gave 2 to 4 eV, HSE06 missed the measured gap, mostly an edge of absorption, by 0.4 eV on average, and was usually too wide.", "Coordinates of k are in the reciprocal axes of the conventional cell.", "The remaining notes are on the crystal's structure and ground state.", "With spin–orbit coupling a gap in r²SCAN is usually too narrow, so it needn't be nearer the real one than the gap without."], "caution": "Some of these results are doubtful; see the notes after them.", "values": {"refractive_index_at_long_wavelengths": 2.3, "electronic_permittivity": 5.3, "refractive_index_at_589_nm": 2.4, "refractive_index_at_589_nm_by_polarisation": {"at 41° from b": 2.36, "at 49° from a": 2.4, "at 41° from c": 2.45}, "birefringence_at_long_wavelengths": 0.074, "birefringence_at_589_nm": 0.085, "abbe_number": 18, "onset_of_direct_absorption_at_1_per_μm_eV": 3.89, "onset_above_band_gap_eV": 0.08, "onset_of_direct_absorption_at_10_per_μm_eV": 4.03, "direct_absorption_at_589_nm_per_μm": 0, "efficiency_of_an_ideal_solar_cell_0.5_μm_thick_by_direct_absorption_percent": 0.1}, "structure": {"cell": {"a": 6.634, "b": 6.998, "c": 11.781, "alpha": 89.86, "beta": 97.8, "gamma": 94.67}, "sites": [["Bi", "2i", 0.1196, 0.4084, 0.3555], ["Bi", "2i", 0.2754, 0.865, 0.8815], ["Mo", "2i", 0.245, 0.887, 0.1836], ["Mo", "2i", 0.3883, 0.3594, 0.7057], ["Te", "2i", 0.2482, 0.3941, 0.0485], ["Te", "2i", 0.3481, 0.8076, 0.5651], ["O", "2i", 0.0167, 0.0946, 0.8492], ["O", "2i", 0.0736, 0.3248, 0.1587], ["O", "2i", 0.1284, 0.6529, 0.4884], ["O", "2i", 0.1497, 0.4416, 0.7222], ["O", "2i", 0.1981, 0.8382, 0.6865], ["O", "2i", 0.2163, 0.6653, 0.0471], ["O", "2i", 0.293, 0.6564, 0.2744], ["O", "2i", 0.3168, 0.0415, 0.3003], ["O", "2i", 0.3332, 0.2305, 0.5789], ["O", "2i", 0.3373, 0.04, 0.0675], ["O", "2i", 0.4215, 0.1741, 0.8123], ["O", "2i", 0.4922, 0.5845, 0.8607], ["O", "2i", 0.5055, 0.4029, 0.3752]], "relaxed_in": "r²SCAN", "starting_structure": "a guess, made by putting other elements into another crystal's structure, and relaxing or resizing it with learned potentials"}, "ground_state": {"method": "r²SCAN", "program": "dft", "energy_above_hull_meV_per_atom": 1, "magnetic_order": "none"}, "notes_on_the_results": {"notes": ["Every transition is moved up by 0.83 eV, which makes the least direct gap 3.88 eV, as in HSE06. The band gap in HSE06 is 3.81 eV, and without phonons nothing is absorbed between the two.", "The transition across r²SCAN's least direct gap, at a point near k = (0.28, 0.44, −0.22), is weak: its Kane energy 2|p|²/m is 0.06 eV, as a mean over polarisations. The first transition at that point whose mean Kane energy is 1 eV or more lies 0.70 eV higher.", "The polarisations' onsets lie close together: their spread, from where one reaches 1 per μm to where all do, is 0.03 eV.", "Up to 11 eV, the mean ε₂, smoothed by 0.1 eV, has a peak of 6.9 at 5.6 eV.", "Spin–orbit coupling, which is left out, narrows the least direct gap by 0.21 eV, and may move the onsets by as much.", "The remaining notes are on the crystal's structure and ground state.", "The ground state's band edges weren't searched for again with spin–orbit coupling, so its gap with that may be too wide.", "Without spin–orbit coupling, a wide gap in r²SCAN of an oxide of Bi is typically within about 10% of the measured edge of absorption."]}, "run_times": {"this_property": ["HSE06 single point with band energies (38 atoms, 24 k-points, bands at 8 k-points): 47 s on 32 vCPUs (AMD EPYC).", "r²SCAN single point with independent-particle optics (38 atoms, 32 k-points, 303 bands, k·p interpolation between the k-points): 83 s on 16 vCPUs (AMD EPYC).", "r²SCAN single point with independent-particle optics (38 atoms, 32 k-points, 1 k-point for the optics, 80 empty bands): 41 s on 16 vCPUs (AMD EPYC).", "Together these used 58 vCPU-minutes."]}}